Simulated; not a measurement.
{"material": "amorphous SiO₂/largely crystalline HfO₂ with an oxide layer of 75% Ba and 25% Cs", "family": "dipole layers between amorphous silica and largely crystalline hafnia", "design": {"dopant": "Ba", "codopant": "Cs", "share": 25}, "added_cations_1e14_per_cm2": {"Ba": 5.44, "Cs": 1.81}, "method": "Learned potentials made this structure. NEP89 quenched the two films, and PET-MAD relaxed them, and then, with every mass set to 25 u, melted the middle of the stack at 5000 K, held it at 3200 K for 4.5 ps, cooled it to 1400 K in 9 ps and then to 100 K, and relaxed it. r²SCAN at 500 eV (PAW, Γ point, dipole correction) then relaxed it for up to 12 steps, towards 0.12 eV/Å. Atoms tagged 0 stayed where the potentials put them, and those tagged 2 moved as one body. The undoped stacks' and crystalline oxides' values were calculated beforehand in the DFT code, with the same PAW files. A threshold shift is the vacuum step of a blank, which is the same stack with a layer of HfO₂, less this stack's.", "check_against_measurements": "This method missed its check: for six elements, differences between mean shifts were 0.32 V off, where 0.25 was allowed and predicting no change gives 0.44. That supports a large change's direction, and not its size. The other quantities are unchecked. No measured shift was compared for Ba. No measured shift was compared for Cs.", "limits": "There is no silicon channel, gate metal or fixed charge, and the layer was put at the interface by hand. The potentials have no explicit long-range electrostatics. PET-MAD's energies favour large dipoles more than r²SCAN's do, so it probably exaggerates differences between layers. The slab's free faces can set its gap. The melt's height is fixed by an assumed volume for each oxide, which the added thickness mostly repeats.", "note": "This is one small glass. Its step scatters from glass to glass by 0.6 to 1.2 V, depending on the layer, so only the mean of many is a prediction. A state's shares are as the DFT code divides it among the atoms, and another division would give other shares.", "zero_of_the_shifts": "The blank only adds HfO₂ to HfO₂, which should shift nothing, yet its vacuum step lies 0.26 ± 0.05 V from that of the stack with no layer, for an unknown cause. So the zero of these shifts is unsure by about that much, and those from the blank were mostly more negative than the measured ones.", "threshold_shift_of_all_cells_V": {"mean": -1.542, "standard_error": 0.089, "cells": 127, "mean_from_the_stack_with_no_layer": -1.273}, "r2SCAN": {"vacuum_step_hafnia_less_silica_eV": -0.704, "slab_gap_eV": 4.275, "highest_filled_state_shares": {"O": 0.91, "Si": 0.0, "Hf": 0.08, "Cs": 0.0, "Ba": 0.01}, "lowest_empty_state_shares": {"O": 0.42, "Si": 0.0, "Hf": 0.57, "Cs": 0.0, "Ba": 0.0}, "threshold_shift_V": -1.154, "largest_force_left_eV_per_angstrom": 0.06, "dopants": {"Ba": {"effective_coordination_number": 5.48, "oxygen_bond_angstrom": 2.696, "share_of_its_oxygens_on_Si": 0.38, "share_of_its_oxygens_on_Hf": 0.62}, "Cs": {"effective_coordination_number": 7.92, "oxygen_bond_angstrom": 3.131, "share_of_its_oxygens_on_Si": 0.81, "share_of_its_oxygens_on_Hf": 0.19}}, "Si_O_Si_bridges": 45, "oxygens_on_one_Si": 6, "O_O_bonds": 0}, "structure_from_the_learned_potentials": {"cell_angstrom": [10.5, 10.5, 30.0], "elements": "O O Si O Si O O O O O Si Si O O O O O O O Si O O Si O O O O O Si O O O O Si O Si O Si O O Si O O O Si O O O Si O Si Si Si Si Si O O O O O O O O O Si Si Si Si O Si O Si Hf O O O Hf Hf O O O O O O Hf Hf O O O O O O O O O O O O O O O Hf Hf O O Hf Hf O O Hf Hf O O O Hf O O Hf Hf Hf O Hf O O O O O Hf O O Hf Hf O Hf O O O O Hf Hf O O Hf Hf O O Cs Ba Ba O Ba O Ba Ba O Cs O Ba O", "tags": "000100110111100000111011001101010000010101100100101111111100111110000000112212212121222121111221222222112111122221221122112121122211211112121112111111111111111", "positions_angstrom": [[3.497, 2.172, 6.308], [4.709, 10.22, 8.635], [0.591, 2.062, 8.67], [7.423, 2.563, 9.393], [2.102, 1.363, 6.318], [1.678, 7.81, 5.21], [0.803, 2.027, 10.26], [3.021, 3.258, 11.001], [9.574, 1.588, 8.326], [8.683, 0.522, 10.554], [6.88, 4.026, 9.828], [9.418, 5.229, 11.517], [5.605, 4.038, 10.854], [1.025, 2.388, 5.653], [9.637, 4.157, 6.401], [4.038, 8.484, 5.862], [7.383, 0.137, 8.277], [5.687, 0.768, 6.468], [4.613, 7.96, 10.952], [4.061, 4.464, 11.339], [10.202, 6.059, 10.317], [10.448, 8.305, 8.943], [4.554, 1.01, 9.616], [8.091, 4.625, 10.754], [1.365, 6.654, 7.591], [8.922, 6.267, 8.022], [8.163, 7.701, 10.196], [2.317, 7.819, 9.861], [2.509, 8.99, 5.968], [8.761, 9.116, 12.382], [2.26, 10.498, 5.443], [3.103, 0.816, 10.292], [4.19, 7.248, 8.239], [8.236, 1.189, 9.145], [9.948, 6.637, 5.675], [6.011, 10.142, 7.609], [7.526, 5.428, 5.981], [3.804, 7.146, 9.812], [5.747, 3.474, 6.383], [7.323, 0.768, 12.819], [4.978, 2.168, 6.922], [8.812, 6.485, 12.454], [10.316, 4.379, 12.477], [4.911, 2.234, 8.566], [9.001, 5.64, 6.53], [6.593, 7.712, 12.532], [5.216, 6.1, 6.343], [1.629, 1.094, 7.867], [0.824, 0.723, 13.719], [0.963, 3.523, 8.03], [5.03, 8.249, 12.506], [9.417, 7.083, 9.315], [5.712, 0.894, 12.468], [2.191, 1.897, 11.088], [8.048, 7.759, 11.822], [3.687, 5.616, 10.235], [3.855, 4.887, 12.85], [1.872, 1.443, 12.597], [6.573, 4.87, 8.436], [2.074, 9.091, 7.521], [5.033, 1.822, 13.536], [5.605, 1.103, 10.85], [1.261, 9.731, 14.018], [5.152, 9.868, 12.73], [8.691, 0.238, 12.126], [6.244, 4.941, 6.829], [4.938, 7.596, 6.871], [1.471, 7.997, 8.516], [6.199, 8.6, 7.143], [1.042, 6.544, 5.992], [1.518, 5.007, 5.708], [0.704, 3.779, 6.428], [10.105, 7.587, 20.816], [4.595, 0.713, 21.249], [6.388, 6.517, 22.975], [9.888, 3.994, 22.785], [6.377, 1.634, 20.836], [8.138, 5.402, 23.267], [8.134, 9.281, 24.72], [4.534, 8.366, 20.421], [6.388, 3.993, 22.783], [6.406, 0.448, 19.236], [2.887, 6.517, 22.976], [8.0, 8.199, 20.675], [4.637, 5.403, 23.267], [1.136, 0.154, 23.252], [8.141, 6.842, 24.787], [8.183, 0.557, 21.138], [9.887, 1.274, 22.967], [1.46, 8.405, 20.453], [7.823, 2.908, 20.055], [6.373, 5.834, 19.277], [4.854, 4.433, 17.436], [4.635, 9.282, 24.724], [4.638, 6.842, 24.79], [2.625, 3.607, 19.57], [6.385, 9.245, 22.771], [4.636, 4.028, 24.736], [9.888, 6.52, 22.965], [4.635, 1.586, 24.781], [9.888, 9.248, 22.769], [6.388, 7.992, 24.357], [4.46, 4.698, 19.311], [4.637, 5.796, 21.19], [2.887, 9.243, 22.77], [8.556, 4.74, 19.577], [9.693, 1.716, 20.226], [6.342, 8.303, 18.736], [6.38, 7.005, 15.969], [1.136, 5.402, 23.266], [9.888, 7.99, 24.352], [1.138, 4.028, 24.738], [1.137, 1.586, 24.783], [2.985, 6.204, 19.109], [2.887, 7.991, 24.358], [2.886, 1.269, 22.965], [8.116, 5.736, 21.218], [4.76, 9.692, 18.384], [9.887, 2.736, 24.365], [6.387, 2.735, 24.363], [1.115, 1.181, 20.727], [8.077, 9.61, 19.13], [8.136, 4.028, 24.739], [10.269, 3.602, 19.535], [2.886, 3.993, 22.782], [8.479, 8.511, 17.389], [9.914, 9.276, 19.74], [4.636, 0.153, 23.251], [1.132, 6.841, 24.787], [6.387, 1.27, 22.969], [7.326, 6.818, 17.588], [3.036, 1.775, 20.401], [8.137, 1.586, 24.785], [2.911, 7.232, 20.901], [9.186, 0.894, 18.546], [9.972, 6.308, 19.218], [1.179, 5.936, 21.163], [1.136, 9.281, 24.723], [1.224, 5.029, 18.917], [8.137, 0.156, 23.252], [5.612, 10.479, 16.724], [3.425, 8.794, 17.263], [6.229, 7.254, 20.733], [2.887, 2.735, 24.361], [4.176, 7.79, 13.749], [1.472, 5.035, 17.018], [6.577, 4.591, 13.869], [3.72, 6.479, 16.223], [7.267, 9.254, 15.17], [3.316, 0.624, 18.848], [1.556, 3.933, 14.302], [5.054, 2.885, 19.951], [1.091, 9.815, 18.068], [6.552, 2.47, 17.44], [9.856, 0.881, 13.0], [1.43, 7.369, 12.601], [1.033, 1.648, 15.011], [3.594, 10.44, 14.938], [8.105, 4.934, 17.628]]}, "structure_after_r2SCAN": {"cell_angstrom": [10.5, 10.5, 30.0], "elements": "O O Si O Si O O O O O Si Si O O O O O O O Si O O Si O O O O O Si O O O O Si O Si O Si O O Si O O O Si O O O Si O Si Si Si Si Si O O O O O O O O O Si Si Si Si O Si O Si Hf O O O Hf Hf O O O O O O Hf Hf O O O O O O O O O O O O O O O Hf Hf O O Hf Hf O O Hf Hf O O O Hf O O Hf Hf Hf O Hf O O O O O Hf O O Hf Hf O Hf O O O O Hf Hf O O Hf Hf O O Cs Ba Ba O Ba O Ba Ba O Cs O Ba O", "tags": "000100110111100000111011001101010000010101100100101111111100111110000000112212212121222121111221222222112111122221221122112121122211211112121112111111111111111", "positions_angstrom": [[3.497, 2.172, 6.308], [4.709, 10.22, 8.635], [0.591, 2.062, 8.67], [7.446, 2.571, 9.404], [2.102, 1.363, 6.318], [1.678, 7.81, 5.21], [0.849, 2.055, 10.255], [2.975, 3.369, 11.154], [9.574, 1.588, 8.326], [8.78, 0.504, 10.498], [6.879, 4.027, 9.82], [9.444, 5.211, 11.455], [5.599, 3.985, 10.832], [1.025, 2.388, 5.653], [9.637, 4.157, 6.401], [4.038, 8.484, 5.862], [7.383, 0.137, 8.277], [5.687, 0.768, 6.468], [4.679, 8.175, 10.788], [4.13, 4.503, 11.428], [10.244, 6.019, 10.256], [10.448, 8.305, 8.943], [4.595, 1.009, 9.607], [8.068, 4.68, 10.724], [1.365, 6.654, 7.591], [8.922, 6.267, 8.022], [8.168, 7.671, 10.118], [2.314, 7.81, 9.861], [2.509, 8.99, 5.968], [8.602, 9.133, 12.278], [2.26, 10.498, 5.443], [3.172, 0.915, 10.328], [4.19, 7.248, 8.239], [8.236, 1.189, 9.145], [9.948, 6.637, 5.675], [6.011, 10.142, 7.609], [7.526, 5.428, 5.981], [3.831, 7.212, 9.815], [5.747, 3.474, 6.383], [7.478, 1.025, 12.722], [4.978, 2.168, 6.922], [8.919, 6.514, 12.382], [10.278, 4.281, 12.389], [4.911, 2.234, 8.566], [9.001, 5.64, 6.53], [6.573, 7.478, 12.344], [5.216, 6.1, 6.343], [1.629, 1.094, 7.867], [0.926, 0.572, 13.716], [0.963, 3.523, 8.03], [5.144, 8.284, 12.346], [9.446, 7.068, 9.295], [5.869, 0.913, 12.374], [2.219, 1.955, 11.12], [8.041, 7.702, 11.731], [3.779, 5.724, 10.385], [4.051, 4.916, 12.952], [1.904, 1.378, 12.59], [6.573, 4.87, 8.436], [2.074, 9.091, 7.521], [5.041, 1.806, 13.351], [5.724, 1.034, 10.759], [1.372, 9.579, 13.983], [5.587, 9.824, 12.676], [8.749, 0.257, 12.066], [6.244, 4.941, 6.829], [4.938, 7.596, 6.871], [1.471, 7.997, 8.516], [6.199, 8.6, 7.143], [1.042, 6.544, 5.992], [1.518, 5.007, 5.708], [0.704, 3.779, 6.428], [10.582, 7.393, 20.201], [5.078, 0.461, 20.572], [6.875, 6.275, 22.31], [10.375, 3.752, 22.12], [6.849, 1.446, 20.209], [8.624, 5.16, 22.602], [8.62, 9.039, 24.056], [5.026, 8.146, 19.807], [6.874, 3.751, 22.118], [6.892, 0.265, 18.617], [3.374, 6.275, 22.311], [8.498, 7.981, 20.104], [5.124, 5.161, 22.602], [1.623, -0.088, 22.588], [8.627, 6.6, 24.122], [8.655, 0.336, 20.493], [10.373, 1.032, 22.302], [1.937, 8.186, 19.879], [8.296, 2.704, 19.428], [6.864, 5.614, 18.606], [5.303, 4.163, 16.808], [5.122, 9.04, 24.06], [5.124, 6.599, 24.125], [3.086, 3.398, 18.932], [6.871, 9.003, 22.106], [5.122, 3.786, 24.071], [10.374, 6.278, 22.3], [5.122, 1.344, 24.116], [10.374, 9.006, 22.104], [6.875, 7.75, 23.692], [4.918, 4.473, 18.669], [5.136, 5.574, 20.537], [3.374, 9.001, 22.106], [9.001, 4.524, 18.899], [10.169, 1.536, 19.628], [6.852, 8.116, 18.153], [6.83, 6.858, 15.432], [1.623, 5.16, 22.601], [10.374, 7.748, 23.687], [1.625, 3.786, 24.073], [1.623, 1.344, 24.118], [3.47, 5.986, 18.484], [3.374, 7.749, 23.693], [3.373, 1.027, 22.3], [8.548, 5.491, 20.561], [5.171, 9.49, 17.945], [10.374, 2.494, 23.7], [6.874, 2.493, 23.698], [1.585, 1.001, 20.142], [8.557, 9.417, 18.582], [8.622, 3.786, 24.074], [10.729, 3.395, 18.896], [3.372, 3.751, 22.117], [9.002, 8.332, 16.825], [10.408, 9.067, 19.126], [5.122, -0.089, 22.586], [1.619, 6.599, 24.122], [6.873, 1.027, 22.304], [7.852, 6.639, 16.986], [3.501, 1.584, 19.798], [8.623, 1.344, 24.12], [3.403, 7.023, 20.262], [9.664, 0.694, 17.963], [10.406, 6.1, 18.614], [1.671, 5.691, 20.501], [1.622, 9.039, 24.058], [1.672, 4.839, 18.396], [8.624, -0.086, 22.587], [5.944, 10.334, 16.239], [3.87, 8.574, 16.832], [6.744, 7.001, 20.103], [3.374, 2.493, 23.696], [4.157, 7.921, 13.507], [1.834, 4.948, 16.478], [6.914, 4.361, 13.741], [4.139, 6.285, 15.637], [7.641, 9.203, 14.843], [3.718, 0.46, 18.229], [1.593, 3.768, 14.243], [5.507, 2.683, 19.351], [1.454, 9.665, 17.356], [6.983, 2.225, 16.812], [9.952, 0.706, 12.998], [1.481, 7.193, 12.634], [1.104, 1.449, 15.039], [3.818, 10.393, 14.757], [8.585, 4.728, 16.935]]}, "run_times": ["melt and quench of 2 cells with the learned potential PET-MAD, 64 runs (159 atoms): 1,975 to 6,452 s each on 4 vCPUs (AMD EPYC, Intel Xeon).", "r²SCAN relaxation, 127 runs (159 atoms): 155 to 1,009 s each on 16 vCPUs (AMD EPYC, Intel Xeon).", "HSE06 single point, 4 runs (159 atoms): 439 to 896 s each on 16 vCPUs (AMD EPYC, Intel Xeon).", "r²SCAN relaxation (159 atoms): 468 s on 16 vCPUs (AMD EPYC)."]}